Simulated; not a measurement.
{"title": "Selective deposition: binding and first reactions of CoCp(CO)₂ [dicarbonyl(cyclopentadienyl)cobalt] on bare Co(0001)", "notation": "A star marks what is bound to the surface. Cp is cyclopentadienyl and CO is carbonyl.", "series": [{"series": "Selective deposition: CoCp(CO)₂ [dicarbonyl(cyclopentadienyl)cobalt] on each surface", "what_changes": "the surface"}, {"series": "Selective deposition: each precursor on bare Co(0001)", "what_changes": "the precursor"}], "method": {"slab": "The slab was cut from the bulk crystal, with 4 atomic layers. The lowest 2 are held at the bulk's places. For this record DFT relaxed all but the 32 held atoms of the slab's 64 (Co₆₄), in a periodic cell of 9.85 by 9.85 Å at 120° (0.84 nm²) that is 27.5 Å high.", "dft": "Plane-wave PAW DFT in our DFT code, with a cutoff of 540 eV (around which the plane waves fade out), a 3×3 mesh of k-points shifted from Γ by 0.5 and 0.5 of a step, Gaussian smearing of 0.2 eV and a dipole correction. Each gas is one molecule in a box, at the same cutoff. Structures were converged on r²SCAN+rVV10's own forces, to 0.03 eV/Å unless a doubt says otherwise, by our optimiser, in which a learned potential only chooses the next point. Each energy is then a single point with a search for lower electronic states, magnetic ones included. That search keeps the slab's magnetic order.", "search_for_poses": "Poses of the whole molecule were proposed by the learned potential PET-MAD-S 1.6.0, the learned potential PET-OMat-S 1.0.0 and another learned potential, from 320 starts and by brief heating. DFT relaxed 7 of the lowest. The bound state is the lowest that stayed whole, of those and of the reactions' own starts, and a lower one may exist.", "search_for_reactions": "The sorts of reaction were chosen by rule, from the molecule's groups and the face's sites. Each was searched with the potential PET-MAD (PET-MAD-S 1.6, learned from r²SCAN without spin), with D3(BJ) added, from many docked starts at a few sites of each kind and from the lowest poses, by climbing from half-made bonds and by driving them. DFT followed the likeliest paths of the likeliest sorts, going by their tops and by how firmly their products are held. A product is its own path's, where one was joined, and a lower one may lie at another site. A saddle has a negative curvature in DFT, and was followed down on both sides. No barrier was searched for between the gas, the bound state and a path's own start. A lower path, or another reaction altogether, may exist.", "warnings": "The optimiser's points go through the program's interface for dynamics, which can warn of a trajectory's energy whenever the search jumps to an unrelated structure. A real change of electronic state at a given structure shows against its single point, and is then listed as a doubt.", "states": "All of these are r²SCAN+rVV10's, unless a key names another method. An atom's number is its place in the cell, and a bonded neighbour is any atom within about 1.3 times the sum of the covalent radii, which at a saddle can be a mere contact. Energies count from the surface before the step, with any arriving gas far away. An imaginary wavenumber is from DFT's curvature along a direction that the optimiser's model gave, so its size is a lower limit. Atoms' moments are Hirshfeld's. Where a molecule has no bound empty level, its LUMO is a state of its box. A d band's centre is taken from 10 eV below the Fermi level to 5 eV above. The dipole is the whole cell's, and is positive where its positive end is on top. Lists of vibrations hold the other atoms still, and so can give a smaller imaginary one. Positions are those of the molecule and the atoms that hold it, with the vacuum along +z."}, "known_errors": ["This method's transition states missed our check against measurements: r²SCAN+rVV10 put 18 of 19, mostly of small molecules on silicon and metals, lower against the gas than experiments do, and was off by 0.38 eV on average (76% of their mean size, or 3.7 decades in a rate at 250 °C), and rev-vdW-DF2 by 0.30 eV (59%). A second check judged r²SCAN+rVV10's mean errors by pass marks that we fixed beforehand. Its measurements are mostly of small molecules, and its desorptions mostly of weakly bound ones, near 200 K. The 55 free-energy barriers to desorption from metals were 22% off, mostly too high, which passes, but is no better than guessing one value for all (rev-vdW-DF2 was 30% off, mostly too low, and misses). Without Au and Ag r²SCAN+rVV10's error is 32%, which would miss. The 31 on bare oxides and graphite were 18% off, which passes (rev-vdW-DF2 was 29% off, and misses). The 20 prefactors of desorption were 1.5 decades off, mostly too high, which only just passes, but is no better than guessing one value for all. The 16 free-energy barriers to a first reaction on metals were 26% off, mostly too low, which misses (rev-vdW-DF2 was 26% off, mostly too low, and misses). The 14 free-energy barriers to a layer's decomposition on metals were 51% off, mostly too high, which misses, and is no better than guessing one value for all (rev-vdW-DF2 was 50% off, and misses). The worst was four times too high, in a perfect layer that left its fragments no free site, and 3 more layers gave no value. The 10 chances that a precursor reacts at a collision were 4.2 decades off, too high in 8, which misses, and is no better than guessing one value for all (rev-vdW-DF2 was 4.0 decades off, too high in 8, and misses). About half of those references are our estimates from the dose that saturates a face, whereas the calculation is for its best site. The 12 chances that H₂ or CH₄ reacts at a collision with a metal were 1.6 decades off, too high in 12, which passes (rev-vdW-DF2 was 1.0 decades off, too high in 10, and passes). The 43 full layers' densities were 27% off, which misses. On metals the outcome was right for 42 of 43 molecules that react on heating, and 18 of 27 that leave whole, which misses. Another 5 of its slowest cases hadn't ended. No rate was checked for a precursor of Mo, Ru or Hf, on a native oxide, or for any precursor on a layer.", "In r²SCAN+rVV10, 39 bound states moved by 0.02 eV on average (1% of the binding), and by 0.2 eV at most. The tops of 34 fastest reactions moved by 0.11 eV (11% of the barrier): four were lower by 0.1 to 0.5 eV, and three were higher, the worst by 0.8 and 1.2 eV. Once a slower reaction's top fell by 0.5 eV, which made it the fastest. Both searches share their potentials and their rules for sites, so they can miss the same path.", "Four cases with cobalt's spin, three of them on its oxide, were repeated in VASP as r²SCAN+rVV10 single points. Of their 14 energies, 12 agree within 0.03 eV (by 1% of their mean size, on average). The other two are 0.4 and 1.1 eV higher in VASP (32% and 24%), which kept another spin in the first, and probably another electronic state in the second. Two repeats on the metal didn't finish.", "Outside the rates, energies are electronic ones, extrapolated to no smearing, with no zero-point, thermal or entropy terms and no spin–orbit coupling. They hold for this slab and coverage, and the slab's size wasn't varied for this case.", "The face is one ideal slab, without steps, defects or impurities other than any that its description names, and it carries one such molecule in each cell.", "These are calculated steps on ideal slabs, and no forecast of whether or where a film grows, even where the methods agree. A rule that we built on such steps called 22 of 50 published cases of selective deposition rightly (44%), where always saying “no selectivity” gets 25."], "binding": {"value": {"quantity": "adsorption energy, which is negative where it binds. With its sign turned it's the barrier to desorption, if none lies in the way of adsorption", "eV": {"r²SCAN+rVV10": -2.72, "optB88-vdW": -2.44, "rev-vdW-DF2": -2.54, "RPBE": -0.56}}, "relaxed_poses_above_the_lowest_in_r²SCAN+rVV10_eV": "0.00 (it reacted), 0.05, 0.12, 0.16, 0.16, 2.01, 2.02. These are the relaxations' own energies, before any search for a lower magnetic state.", "held_by": "6 bonds between its C and the face's Co, 3 bonds between its Co and the face's Co and 2 bonds between its O and the face's Co", "shortest_distances_Å": {"its C to the face's Co": 2.03, "its Co to the face's Co": 2.49, "its O to the face's Co": 2.12}, "its_most_stretched_bond": "Co–C, by 9%", "states": {"the surface alone": {"bonded_neighbours_Å": {"Co54": "9 Co at 2.39 to 2.46"}, "bader_charges_e": {"Co54": -0.02}, "moments_muB": {"cell": 114.57, "Co54": 1.8}, "work_function_eV": 5.11, "d_band_centres_from_the_fermi_level_eV": {"Co54": -1.72}, "cell's_moment_by_method_muB": {"r²SCAN+rVV10": 114.6, "rev-vdW-DF2": 106.6, "optB88-vdW": 106.2, "RPBE": 107.5}, "dipole_e_Å": 0.02}, "the free molecule": {"bonded_neighbours_Å": {"Co65": "C76 1.71, C78 1.71, C67 2.05, C70 2.06, C69 2.09, C66 2.09, C68 2.09", "C76": "O77 1.15, Co65 1.71", "C78": "O79 1.15, Co65 1.71"}, "bader_charges_e": {"Co65": 0.68, "C76": 0.97, "C78": 0.97}, "homo_lumo_gap_eV": {"r²SCAN+rVV10": 3.02}}, "the bound molecule": {"bonded_neighbours_Å": {"Co54": "C78 2.03, C76 2.03, 10 Co at 2.48 to 2.67", "Co65": "C78 1.86, C76 1.86, C67 2.09, C66 2.09, C70 2.09, C68 2.09, C69 2.11, Co53 2.49, Co58 2.49, Co54 2.58", "C76": "O77 1.23, Co65 1.86, Co54 2.03, Co53 2.03, Co49 2.06", "C78": "O79 1.23, Co65 1.86, Co54 2.03, Co58 2.03, Co59 2.06"}, "bader_charges_e": {"Co54": 0.22, "Co65": 0.61, "C76": 0.39, "C78": 0.39, "sum over the atoms from the gas": -1.04}, "moments_muB": {"cell": 114.13, "Co54": 1.34, "Co65": 0.28, "C76": -0.09, "C78": -0.09}, "work_function_eV": 4.14, "dipole_e_Å": 0.47}}, "vibrations": {"method": "r²SCAN+rVV10, harmonic, with imaginary wavenumbers written as negative", "moving_atoms": "C7H5CoO2", "zero_point_energy_less_the_reactants_eV": -0.05, "wavenumbers_per_cm": [3243, 3231, 3218, 3216, 3164, 1524, 1500, 1455, 1435, 1373, 1365, 1277, 1135, 1076, 1064, 1027, 1013, 935, 924, 864, 857, 843, 841, 838, 598, 592, 587, 472, 445, 414, 395, 363, 338, 324, 278, 268, 265, 164, 156, 154, 105, 103, 67, 61, 44]}, "positions_Å": "Co49 1.18 0.69 12.03; Co53 3.69 0.68 12.03; Co54 2.49 2.83 12.34; Co58 4.95 2.86 12.03; Co59 3.69 5.04 12.03; Co65 4.07 1.91 14.16; C66 4.43 2.51 16.12; C67 3.74 1.28 16.12; C68 4.54 0.32 15.43; C69 5.75 0.96 15.03; C70 5.67 2.33 15.44; H71 4.07 3.45 16.52; H72 2.75 1.11 16.51; H73 4.27 -0.70 15.22; H74 6.58 0.50 14.52; H75 6.41 3.09 15.24; C76 2.46 1.20 13.55; O77 1.54 0.61 14.12; C78 3.88 3.66 13.55; O79 3.94 4.76 14.12"}, "reactions": [{"sort": "scission of its Co–CO bond", "equation": "CoCp(CO)₂ → Co(C₅H₅)(CO)* + CO*", "reacting_bonds": {"where_the_path's_search_began": "with the molecule's Co brought to a Co atom bonded to nine Co, and its C to a Co atom bonded to nine Co", "bonds_to_break": ["Co65–C78"], "pairs_that_the_search_drew_together": ["Co65–Co63", "C78–Co64"]}, "outcome": "One saddle was found on the path.", "values": [{"quantity": "barrier, from the bound molecule to the highest saddle", "eV": {"r²SCAN+rVV10": 0.2, "optB88-vdW": 0.1, "rev-vdW-DF2": 0.15, "RPBE": 0.08}, "agreement": "The slab's 3 methods with dispersion span 0.10 eV, or 50% of r²SCAN+rVV10's value."}, {"quantity": "energy of the highest saddle, from the reactants apart", "eV": {"r²SCAN+rVV10": -2.52, "optB88-vdW": -2.34, "rev-vdW-DF2": -2.39, "RPBE": -0.48}}, {"quantity": "reaction energy with all the products on the surface, from the reactants apart", "eV": {"r²SCAN+rVV10": -3.14, "optB88-vdW": -2.74, "rev-vdW-DF2": -2.72, "RPBE": -1.07}}], "notes": ["In the potential, 2 of the 22 paths that were found reached the product with no saddle."], "states": [{"state": "the path's start", "is": "a minimum", "energy_eV": -2.65, "lengths_Å": {"Co65–C78": 1.95, "Co65–Co63": 2.37, "C78–Co64": 1.95}, "bonded_neighbours_Å": {"Co63": "C76 2.00, C78 2.02, 10 Co at 2.37 to 2.62", "Co64": "C78 1.95, 10 Co at 2.45 to 2.80", "Co65": "C78 1.95, C76 1.98, C66 2.10, C70 2.11, C67 2.12, C69 2.15, C68 2.16, Co63 2.37, Co52 2.39, Co64 2.80", "C78": "O79 1.22, Co65 1.95, Co64 1.95, Co63 2.02, Co59 2.13"}, "bader_charges_e": {"Co63": 0.17, "Co64": 0.1, "Co65": 0.59, "C78": 0.42, "sum over the atoms from the gas": -1.0}, "moments_muB": {"cell": 114.75, "Co63": 1.31, "Co64": 1.5, "Co65": 0.89, "C78": -0.11}, "work_function_eV": 4.36, "dipole_e_Å": 0.37, "other_bonds_since_the_reactants": "Co51–C76, Co52–Co65, Co59–C78, Co62–C76, Co63–C76, Co63–C78 and Co64–Co65 formed"}, {"state": "the saddle", "is": "a saddle", "energy_eV": -2.52, "lengths_Å": {"Co65–C78": 2.41, "Co65–Co63": 2.41, "C78–Co64": 1.95}, "imaginary_wavenumber_per_cm": 87, "bonded_neighbours_Å": {"Co63": "C78 1.93, C76 1.98, 10 Co at 2.41 to 2.61", "Co64": "C78 1.95, 9 Co at 2.45 to 2.54", "Co65": "C76 1.87, C66 2.11, C67 2.11, C70 2.13, C68 2.14, C69 2.14, Co52 2.32, Co63 2.41, Co51 2.62", "C78": "O79 1.20, Co63 1.93, Co64 1.95, Co59 2.09"}, "bader_charges_e": {"Co63": 0.18, "Co64": 0.12, "Co65": 0.57, "C78": 0.53, "sum over the atoms from the gas": -0.97}, "moments_muB": {"cell": 114.87, "Co63": 1.16, "Co64": 1.55, "Co65": 1.03, "C78": -0.08}, "work_function_eV": 4.51, "dipole_e_Å": 0.3, "other_bonds_since_the_reactants": "Co51–Co65, Co51–C76, Co52–Co65, Co59–C78, Co62–C76, Co62–O77 and Co63–C76 formed"}, {"state": "the path's end", "is": "a minimum", "energy_eV": -3.14, "lengths_Å": {"Co65–C78": 4.2, "Co65–Co63": 3.29, "C78–Co64": 3.24}, "bonded_neighbours_Å": {"Co63": "C78 1.97, 9 Co at 2.45 to 2.50", "Co64": "9 Co at 2.38 to 2.48", "Co65": "C76 1.90, C67 2.11, C66 2.11, C68 2.14, C70 2.15, C69 2.15, Co51 2.34, Co52 2.40, Co56 2.46", "C78": "O79 1.18, Co59 1.97, Co63 1.97, Co58 1.98"}, "bader_charges_e": {"Co63": 0.17, "Co64": 0.01, "Co65": 0.47, "C78": 0.56, "sum over the atoms from the gas": -0.78}, "moments_muB": {"cell": 115.58, "Co63": 1.63, "Co64": 1.86, "Co65": 1.27, "C78": -0.09}, "work_function_eV": 4.62, "dipole_e_Å": 0.25, "other_bonds_since_the_reactants": "Co51–Co65, Co51–C76, Co52–Co65, Co56–Co65, Co58–C78, Co59–C78 and Co63–C78 formed"}], "vibrations_at_its_top": {"method": "r²SCAN+rVV10, harmonic, with imaginary wavenumbers written as negative", "moving_atoms": "C7H5CoO2", "zero_point_energy_less_the_reactants_eV": -0.1, "wavenumbers_per_cm": [3241, 3231, 3224, 3206, 3195, 1685, 1532, 1451, 1440, 1360, 1359, 1278, 1134, 1068, 1065, 1024, 1015, 926, 915, 853, 838, 837, 833, 826, 593, 588, 492, 423, 390, 326, 319, 312, 285, 255, 237, 227, 180, 163, 149, 137, 125, 75, 68, 41, -80]}, "positions_Å": {"the saddle": "Co51 8.62 4.99 12.09; Co59 3.64 4.95 11.99; Co62 7.40 2.81 12.06; Co63 6.11 4.92 12.21; Co64 4.97 7.10 12.15; Co65 7.21 6.10 14.00; C66 6.92 5.97 16.09; C67 8.31 5.85 15.79; C68 8.74 7.05 15.17; C69 7.61 7.92 15.07; C70 6.49 7.24 15.65; H71 6.30 5.21 16.53; H72 8.92 4.98 15.96; H73 9.74 7.27 14.83; H74 7.61 8.92 14.67; H75 5.48 7.63 15.70; C76 7.43 4.30 13.56; O77 7.52 3.25 14.19; C78 4.89 5.69 13.50; O79 4.27 5.43 14.49", "the path's end": "Co51 8.62 4.94 12.09; Co58 4.92 2.84 12.07; Co59 3.70 4.97 12.08; Co63 6.15 4.98 12.12; Co64 4.92 7.12 11.97; Co65 8.51 6.35 13.96; C66 7.66 6.38 15.89; C67 9.08 6.31 15.99; C68 9.63 7.47 15.40; C69 8.55 8.27 14.93; C70 7.33 7.60 15.24; H71 6.96 5.63 16.22; H72 9.64 5.48 16.41; H73 10.68 7.71 15.31; H74 8.64 9.25 14.48; H75 6.33 7.96 15.03; C76 8.42 4.45 13.86; O77 8.31 3.56 14.62; C78 4.91 4.25 13.46; O79 4.93 4.24 14.64"}}, {"sort": "scission of its Co–C₅H₅ bond", "equation": "CoCp(CO)₂ → Co(CO)₂* + C₅H₅*", "reacting_bonds": {"where_the_path's_search_began": "with the molecule's Co brought to a Co atom bonded to nine Co, and its C to a Co atom bonded to nine Co", "bonds_to_break": ["Co65–C66", "Co65–C67", "Co65–C68", "Co65–C69", "Co65–C70"], "pairs_that_the_search_drew_together": ["Co65–Co52", "C66–Co64"]}, "outcome": "One saddle was found on the path.", "doubts": ["Some of these results are doubtful; see the notes after them."], "values": [{"quantity": "barrier, from the bound molecule to the highest saddle", "eV": {"r²SCAN+rVV10": 0.03, "optB88-vdW": 0.37, "rev-vdW-DF2": 0.3, "RPBE": 0.77}, "agreement": "The slab's 3 methods with dispersion span 0.34 eV."}, {"quantity": "energy of the highest saddle, from the reactants apart", "eV": {"r²SCAN+rVV10": -2.69, "optB88-vdW": -2.08, "rev-vdW-DF2": -2.24, "RPBE": 0.21}}, {"quantity": "largest rise to a saddle on the path itself, between the two states that give it in r²SCAN+rVV10", "definition": "The energy of the saddle less that of intermediate 1. It isn't that of the equation as written, since other bonds have changed too (in intermediate 1, Co51–Co65, Co51–C78, Co52–C78, Co56–C78, Co58–C76, Co59–C76, Co63–Co65, Co63–C76 and 3 more formed, and Co65–C76 and Co65–C78 parted).", "eV": {"r²SCAN+rVV10": 0.1, "optB88-vdW": 0.03, "rev-vdW-DF2": 0.04, "RPBE": 0.03}, "agreement": "The slab's 3 methods with dispersion span 0.07 eV, or 70% of r²SCAN+rVV10's value."}, {"quantity": "reaction energy with all the products on the surface, from the reactants apart", "eV": {"r²SCAN+rVV10": -2.86, "optB88-vdW": -2.38, "rev-vdW-DF2": -2.55, "RPBE": -0.09}}], "notes": ["Where two minima follow each other on the path, the saddle between them wasn't located. They can differ in conformation or in bonding."], "states": [{"state": "the saddle", "is": "a saddle", "energy_eV": -2.69, "lengths_Å": {"Co65–C66": 4.85, "Co65–C67": 4.17, "Co65–C68": 2.87, "Co65–C69": 3.5, "Co65–C70": 4.87, "Co65–Co52": 2.5, "C66–Co64": 3.27}, "imaginary_wavenumber_per_cm": 25, "bonded_neighbours_Å": {"Co52": "C78 2.02, 10 Co at 2.40 to 2.50", "Co64": "C68 2.08, 9 Co at 2.45 to 2.54", "Co65": "O79 1.99, O77 2.01, C78 2.04, C76 2.25, Co63 2.29, Co52 2.50, Co51 2.50", "C66": "H71 1.08, C67 1.45, C70 1.45, Co61 2.01", "C67": "H72 1.09, C66 1.45, C68 1.45, Co61 2.35", "C68": "H73 1.09, C67 1.45, C69 1.46, Co64 2.08", "C69": "H74 1.08, C70 1.44, C68 1.46, Co49 2.11", "C70": "H75 1.09, C69 1.44, C66 1.45, Co49 2.33"}, "bader_charges_e": {"Co52": 0.13, "Co64": 0.17, "Co65": 0.75, "C66": -0.15, "C67": -0.19, "C68": -0.16, "C69": -0.14, "C70": -0.18, "sum over the atoms from the gas": -1.45}, "moments_muB": {"cell": 115.36, "Co52": 1.65, "Co64": 1.72, "Co65": 1.92, "C66": -0.03, "C67": 0.0, "C68": -0.02, "C69": -0.03, "C70": 0.0}, "work_function_eV": 4.29, "dipole_e_Å": 0.4, "other_bonds_since_the_reactants": "Co49–C69, Co49–C70, Co51–Co65, Co51–C78, Co52–C78, Co56–C78, Co58–C76, Co61–C66 and 5 more formed, and Co65–C76 parted"}, {"state": "the path's end", "is": "a minimum", "energy_eV": -2.86, "lengths_Å": {"Co65–C66": 4.25, "Co65–C67": 4.77, "Co65–C68": 3.46, "Co65–C69": 3.99, "Co65–C70": 4.52, "Co65–Co52": 2.77, "C66–Co64": 3.2}, "bonded_neighbours_Å": {"Co52": "C78 2.03, 10 Co at 2.44 to 2.77", "Co64": "C68 2.06, C67 2.35, 9 Co at 2.40 to 2.53", "Co65": "O77 2.02, O79 2.02, C78 2.02, C76 2.05, Co51 2.27, Co63 2.31, Co62 2.57, Co52 2.77", "C66": "H71 1.08, C67 1.45, C70 1.45, Co61 2.02", "C67": "H72 1.09, C68 1.45, C66 1.45, Co64 2.35", "C68": "H73 1.08, C67 1.45, C69 1.46, Co64 2.06", "C69": "H74 1.08, C70 1.44, C68 1.46, Co49 2.14", "C70": "H75 1.09, C69 1.44, C66 1.45, Co49 2.26"}, "bader_charges_e": {"Co52": 0.21, "Co64": 0.14, "Co65": 0.62, "C66": -0.15, "C67": -0.19, "C68": -0.15, "C69": -0.17, "C70": -0.17, "sum over the atoms from the gas": -1.56}, "moments_muB": {"cell": 115.28, "Co52": 1.71, "Co64": 1.66, "Co65": 1.71, "C66": -0.04, "C67": 0.0, "C68": -0.04, "C69": -0.02, "C70": 0.0}, "work_function_eV": 4.49, "dipole_e_Å": 0.31, "other_bonds_since_the_reactants": "Co49–C69, Co49–C70, Co51–Co65, Co51–C78, Co52–C78, Co56–C78, Co58–C76, Co61–C66 and 8 more formed"}], "notes_on_the_results": {"doubts": ["Its top has no imaginary vibration among the atoms that were moved, so it's very flat, or needs more of the face to move.", "At the path's start Co65–C66, Co65–C67, Co65–C69 and Co65–C70 parted already. No saddle was located for that, and one may lie higher.", "By the path's start, Co51–C78, Co52–C78, Co56–C78, Co58–C76, Co62–C76, Co63–Co65, Co63–C76, Co64–Co65 and 3 more formed, and Co65–C76 and Co65–C78 parted too. The energies include that.", "By intermediate 1, Co51–Co65 and Co59–C76 formed too. The energies include that."]}}, {"sort": "scission of one of its C–H bonds", "equation": "CoCp(CO)₂ → C₇H₄CoO₂* + H*, by C–H scission", "outcome": "DFT joined no sound path from the reactants to the product. A further search near the proposed top found a saddle. The product has a lower form, which a learned potential found and DFT relaxed, and the way to it wasn't calculated. The reaction energy is that form's.", "doubts": ["Some of these results are doubtful; see the notes after them."], "values": [{"quantity": "barrier, from the bound molecule to the highest saddle", "eV": {"r²SCAN+rVV10": 0.96, "optB88-vdW": 0.9, "rev-vdW-DF2": 0.81, "RPBE": 1.08}, "agreement": "The slab's 3 methods with dispersion span 0.15 eV, or 16% of r²SCAN+rVV10's value."}, {"quantity": "energy of the highest saddle, from the reactants apart", "eV": {"r²SCAN+rVV10": -1.76, "optB88-vdW": -1.54, "rev-vdW-DF2": -1.73, "RPBE": 0.52}}, {"quantity": "reaction energy with all the products on the surface, from the reactants apart", "eV": {"r²SCAN+rVV10": -2.42, "optB88-vdW": -1.82, "rev-vdW-DF2": -1.93, "RPBE": 0.33}}], "states": [{"state": "the saddle", "lengths_Å": {"C69–H74": 1.64, "H74–Co57": 1.56, "C69–Co57": 1.94}, "imaginary_wavenumber_per_cm": 958, "bonded_neighbours_Å": {"Co57": "H74 1.56, C69 1.94, 9 Co at 2.47 to 2.58", "C69": "C68 1.44, C70 1.44, Co57 1.94, Co65 2.04", "H74": "Co57 1.56"}, "bader_charges_e": {"Co57": 0.12, "C69": -0.27, "H74": -0.09}, "moments_muB": {"cell": 113.9, "Co57": 1.29, "C69": -0.03, "H74": -0.02}, "work_function_eV": 4.18, "dipole_e_Å": 0.46}, {"state": "the settled product", "bonded_neighbours_Å": {"Co60": "C68 2.19, C67 2.27, 10 Co at 2.43 to 2.59", "C68": "C69 1.45, C67 1.47, Co57 1.93, Co60 2.19, Co56 2.33", "H73": "Co52 1.70, Co63 1.71, Co64 1.79"}, "bader_charges_e": {"Co60": 0.14, "C68": -0.41, "H73": -0.34}, "moments_muB": {"cell": 115.43, "Co60": 1.74, "C68": 0.01, "H73": -0.01}, "work_function_eV": 4.56, "dipole_e_Å": 0.27}], "notes_on_the_results": {"doubts": ["In its product's settled form a further bond (Co–C) is 50% longer than in the gas, and so has all but parted.", "By the surface after the step, Co54–Co65, Co55–Co65, Co58–C76, Co59–Co65, Co59–C76, Co63–C76 and Co65–O77 formed, and Co65–C76 parted too. The energies include that."]}}], "rates": {"about": "Rates are by transition-state theory, from each named method's energies on r²SCAN+rVV10's structures, with a value for each temperature. The spread is the range of the methods' logarithms. rev-vdW-DF2 and optB88-vdW are close kin, so their agreement shows little. Gases are ideal, with their translation, rigid rotation, symmetry number and spin. Calculated vibrations are r²SCAN+rVV10's harmonic ones, of the whole molecule and of the surface's light atoms that it engages. A small imaginary one counts as real, and any under 50 cm⁻¹ is raised to that. Estimated vibrations come from a rule of ours, which turns a gas's rigid motions into soft vibrations and is fitted to calculated ones, so their prefactors are only typical ones. On 919 calculated states, most of them outside that fit, it misses the free energy's thermal part by 12% on average (about 13-fold in a rate at 280 °C), and by far more with bulky ligands, so it's shifted to match a like calculated state where there is one. Every site is taken to cover 0.2 nm², to match the calculated one, to ignore its neighbours and to trap each molecule that strikes it while it's empty. Desorption follows from that by detailed balance. “At once” marks a constant over kT/h, about 10¹³ s⁻¹, where this theory fails and no spread is given. A reaction's rate is how fast an unreacted site is converted for good, if that were its only reaction. A product can fall back until its by-product leaves, or until a further step uses it up, which is assumed to take a second. Only the time that a site spends unreacted is counted, so a rate can exceed that step's. An H atom that splits off an arriving molecule on a metal is assumed not to return. The rate includes the wait for a molecule, so it can't exceed the collisions, and methods that all reach that limit may still differ on the barrier. Tunnelling, other conformers and a weakly bound molecule's free gliding are left out, so the spread isn't the whole error. These are single steps on an ideal face, and not rates of growth.", "celsius": [150, 250, 350, 450], "gas_pressure_Pa": 10, "log10_collisions_with_a_site_per_second": [4.3, 4.2, 4.2, 4.2], "the_whole_molecule": {"vibrations": "calculated", "entropy_of_adsorption_J_per_mol_K_at_250_C_and_1_bar": -207, "desorption": {"log10_prefactor_per_second_at_250_C": 18.9, "arrhenius_activation_energy_eV_at_250_C": {"r²SCAN+rVV10": 2.69, "rev-vdW-DF2": 2.51, "optB88-vdW": 2.41}, "log10_rate_constant_per_second": {"r²SCAN+rVV10": [-13.2, -7.0, -2.9, 0.1], "rev-vdW-DF2": [-11.1, -5.3, -1.5, 1.3], "optB88-vdW": [-9.9, -4.4, -0.7, 2.0], "spread": [3.3, 2.6, 2.2, 1.9]}}, "log10_share_of_sites_taken_if_it_did_not_react": {"r²SCAN+rVV10": [0.0, 0.0, 0.0, 0.0], "rev-vdW-DF2": [0.0, 0.0, 0.0, 0.0], "optB88-vdW": [0.0, 0.0, 0.0, 0.0], "spread": [0.0, 0.0, 0.0, 0.0]}}, "reactions": [{"equation": "CoCp(CO)₂ → Co(C₅H₅)(CO)* + CO*", "vibrations": "calculated and estimated", "over_its_transition_state_from_the_bound_molecule": {"log10_prefactor_per_second_at_250_C": 13.3, "arrhenius_activation_energy_eV_at_250_C": {"r²SCAN+rVV10": 0.19, "rev-vdW-DF2": 0.14, "optB88-vdW": 0.1}, "log10_rate_constant_per_second": {"r²SCAN+rVV10": [11.0, 11.4, 11.7, 12.0], "rev-vdW-DF2": [11.6, 11.9, 12.2, 12.3], "optB88-vdW": [12.1, 12.3, 12.5, 12.6], "spread": [1.1, 0.9, 0.8, 0.6]}}, "log10_reverse_rate_constant_per_second": {"r²SCAN+rVV10": [4.3, 5.9, 7.0, 7.8], "rev-vdW-DF2": [7.7, 8.7, 9.3, 9.8], "optB88-vdW": [6.9, 8.0, 8.8, 9.3], "spread": [3.4, 2.8, 2.3, 2.0]}, "log10_chance_that_a_colliding_molecule_reacts_before_it_leaves": {"r²SCAN+rVV10": [0.0, 0.0, 0.0, 0.0], "rev-vdW-DF2": [0.0, 0.0, 0.0, 0.0], "optB88-vdW": [0.0, 0.0, 0.0, 0.0], "spread": [0.0, 0.0, 0.0, 0.0]}, "log10_rate_per_site_per_second_if_it_were_the_only_reaction": {"r²SCAN+rVV10": [4.3, 4.2, 4.1, 3.9], "rev-vdW-DF2": [3.7, 3.2, 2.8, 2.5], "optB88-vdW": [4.2, 4.0, 3.6, 3.2], "spread": [0.6, 1.0, 1.3, 1.4]}}, {"equation": "CoCp(CO)₂ → Co(CO)₂* + C₅H₅*", "note": "By r²SCAN+rVV10 at 150 °C its product mostly falls back, so its rate rests on the assumed further step, and would be higher if that is quicker, as when its parts move apart on the metal or one of them desorbs.", "vibrations": "calculated and estimated", "over_its_transition_state_from_the_bound_molecule": {"log10_rate_constant_per_second": {"r²SCAN+rVV10": ["at once", "at once", 13.1, 13.1], "rev-vdW-DF2": [9.8, 10.4, 10.9, 11.2], "optB88-vdW": [9.0, 9.8, 10.4, 10.8], "spread": [null, null, 2.7, 2.3]}}, "log10_rate_per_site_per_second_if_it_were_the_only_reaction": {"r²SCAN+rVV10": [3.3, 2.8, 2.5, 2.2], "rev-vdW-DF2": [1.9, 1.6, 1.4, 1.3], "optB88-vdW": [0.9, 0.8, 0.8, 0.8], "spread": [2.4, 2.0, 1.7, 1.4]}}, {"equation": "CoCp(CO)₂ → C₇H₄CoO₂* + H*, by C–H scission", "note": "By r²SCAN+rVV10 at 150 °C its H could return within a second, so its rate holds only if that H is carried off.", "vibrations": "calculated and estimated", "over_its_transition_state_from_the_bound_molecule": {"log10_prefactor_per_second_at_250_C": 13.3, "arrhenius_activation_energy_eV_at_250_C": {"r²SCAN+rVV10": 0.9, "rev-vdW-DF2": 0.75, "optB88-vdW": 0.84}, "log10_rate_constant_per_second": {"r²SCAN+rVV10": [2.5, 4.6, 6.0, 7.0], "rev-vdW-DF2": [4.3, 6.0, 7.2, 8.0], "optB88-vdW": [3.3, 5.2, 6.5, 7.4], "spread": [1.8, 1.4, 1.2, 1.0]}}, "log10_reverse_rate_constant_per_second": {"r²SCAN+rVV10": [3.9, 5.6, 6.7, 7.5], "rev-vdW-DF2": [9.4, 10.0, 10.5, 10.8], "optB88-vdW": [8.5, 9.3, 9.8, 10.2], "spread": [5.5, 4.4, 3.8, 3.3]}, "log10_chance_that_a_colliding_molecule_reacts_before_it_leaves": {"r²SCAN+rVV10": [0.0, 0.0, 0.0, 0.0], "rev-vdW-DF2": [0.0, 0.0, 0.0, 0.0], "optB88-vdW": [0.0, 0.0, 0.0, 0.0], "spread": [0.0, 0.0, 0.0, 0.0]}, "log10_rate_per_site_per_second_if_it_were_the_only_reaction": {"r²SCAN+rVV10": [2.5, 4.1, 4.2, 4.2], "rev-vdW-DF2": [4.0, 4.2, 4.2, 4.2], "optB88-vdW": [3.2, 4.2, 4.2, 4.2], "spread": [1.5, 0.1, 0.0, 0.0]}}]}, "run_times": ["placing of the adsorbate's starts, by geometry alone: 3 s on 4 vCPUs (Intel Xeon).", "relaxations with a learned potential, and not DFT, 2 runs (79 atoms): 2 to 41 s each on one shared H100.", "anneals by molecular dynamics, and relaxations with a learned potential, and not DFT, 4 runs (79 atoms): 49 to 65 s each on one shared H100.", "search for poses with the learned potential PET-MAD-S 1.6.0 and D3 (79 atoms): 752 s on 16 vCPUs (AMD EPYC).", "search for poses with the learned potential PET-OMat-S 1.0.0 and D3 (79 atoms): 592 s on 16 vCPUs (Intel Xeon).", "r²SCAN+rVV10 relaxation in our DFT code, with the learned potential PET-OMat choosing the steps (64 atoms): 380 s on 16 vCPUs (AMD EPYC).", "r²SCAN+rVV10 single point in our DFT code, with a search for lower electronic states, 15 runs (64 to 79 atoms): 342 to 1,839 s each on 16 vCPUs (AMD EPYC, Intel Xeon).", "r²SCAN+rVV10 relaxation of a molecule in our DFT code, with the learned potential PET-MAD choosing the steps (15 atoms): 67 s on 8 vCPUs (AMD EPYC).", "r²SCAN+rVV10 single point of a molecule in our DFT code, with a search for lower electronic states (15 atoms): 51 s on 8 vCPUs (AMD EPYC).", "r²SCAN+rVV10 relaxation in our DFT code, with the learned potential PET-MAD choosing the steps, 12 runs (79 atoms): 582 to 4,057 s each on 16 vCPUs (AMD EPYC, Intel Xeon).", "search for the step's paths with the learned potential PET-MAD and D3(BJ), 3 runs (79 atoms): 1,880 to 6,658 s each on 32 vCPUs (AMD EPYC).", "r²SCAN+rVV10 search for saddles and their ends in our DFT code, with the learned potential PET-MAD choosing the steps, 3 runs (79 atoms): 13,053 to 42,218 s each on 32 vCPUs (AMD EPYC).", "rev-vdW-DF2 single point of a molecule in our DFT code, with a search for lower electronic states (15 atoms): 25 s on 8 vCPUs (AMD EPYC).", "optB88-vdW single point of a molecule in our DFT code, with a search for lower electronic states (15 atoms): 26 s on 8 vCPUs (AMD EPYC).", "RPBE single point of a molecule in our DFT code, with a search for lower electronic states (15 atoms): 68 s on 8 vCPUs (Intel Xeon).", "rev-vdW-DF2 single point in our DFT code, with a search for lower electronic states, 5 runs (64 to 79 atoms): 185 to 634 s each on 16 vCPUs (AMD EPYC, Intel Xeon).", "optB88-vdW single point in our DFT code, with a search for lower electronic states, 5 runs (64 to 79 atoms): 155 to 745 s each on 16 vCPUs (AMD EPYC, Intel Xeon).", "RPBE single point in our DFT code, with a search for lower electronic states, 5 runs (64 to 79 atoms): 143 to 1,349 s each on 16 vCPUs (AMD EPYC, Intel Xeon).", "rev-vdW-DF2 single points on 3 structures in our DFT code, with a search for lower electronic states, 2 runs (79 atoms): 597 to 1,215 s each on 16 vCPUs (AMD EPYC, Intel Xeon).", "optB88-vdW single points on 3 structures in our DFT code, with a search for lower electronic states, 2 runs (79 atoms): 760 to 1,034 s each on 16 vCPUs (AMD EPYC, Intel Xeon).", "RPBE single points on 3 structures in our DFT code, with a search for lower electronic states, 2 runs (79 atoms): 577 to 1,467 s each on 16 vCPUs (AMD EPYC, Intel Xeon).", "r²SCAN+rVV10 search for saddles and their ends in our DFT code, with the learned potential PET-MAD choosing the steps, 2 runs (79 atoms): 24,076 to 24,598 s each on 16 vCPUs (Intel Xeon).", "search for the lowest product with the learned potential PET-MAD and D3(BJ) (79 atoms): 497 s on 16 vCPUs (AMD EPYC).", "r²SCAN+rVV10 search near a path's top in our DFT code, with the learned potential PET-MAD choosing the steps (79 atoms): 3,888 s on 16 vCPUs (Intel Xeon).", "r²SCAN+rVV10 force constants by finite differences in our DFT code, 12 runs (79 atoms): 2,166 to 8,667 s each on 16 vCPUs (AMD EPYC, Intel Xeon).", "r²SCAN+rVV10 force constants by finite differences in our DFT code (15 atoms): 485 s on 8 vCPUs (AMD EPYC)."]}